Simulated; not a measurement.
{"formula": "BaMg(CO3)2", "space_group": "R-3", "property": "point defect", "of": {"defect": "O vacancy"}, "method": {"name": "HSE06 supercell at one k-point, with the atoms held where r²SCAN left them after a search in PBEsol, and corrected for its size", "program": "VASP 6.6.1, with our DFT code for the band gap and the permittivities, and pydefect 0.10.1 for the correction", "known_error": "Seven anion vacancies' levels were 0.5 eV from measured ones on average."}, "notes": ["Charges from +2 to −2 were calculated, in a supercell of 60 atoms whose images lie 9.5 Å apart. There, at one mean-value k-point, away from Γ, VASP relaxed nine defect structures with PBEsol, and then, with r²SCAN, the best at each charge that the defect held. A relaxation stops, often at its first step in the second functional, once it is predicted to gain under 4 meV more in the first or 8 meV in the second, and that gain is counted. One that runs out of steps may have up to 50 meV left. The size correction (after Kumagai and Oba) uses a static permittivity of 9.2 to 12.8 by axis.", "The remaining notes are on the crystal's structure and ground state.", "The gap in r²SCAN is typically 20 to 30% too narrow, by our tests."], "caution": "Some of these results are doubtful; see the notes after them.", "values": {"host_band_gap_eV": 6.25, "stable_charges": [2, 1, 0, -1], "transition_levels": [{"charges": "+2/+1", "above_valence_band_eV": 2.2, "below_conduction_band_eV": 4.06}, {"charges": "+1/0", "above_valence_band_eV": 2.53, "below_conduction_band_eV": 3.73}, {"charges": "0/-1", "above_valence_band_eV": 5.61, "below_conduction_band_eV": 0.65}]}, "structure": {"cell": {"a": 5.031, "c": 16.669}, "sites": [["Ba", "3a", 0, 0, 0], ["Mg", "3b", 0, 0, 0.5], ["C", "6c", 0, 0, 0.2395], ["O", "18f", 0.0408, 0.4908, 0.9083]], "relaxed_in": "r²SCAN", "starting_structure": "a calculated one from the Alexandria database"}, "ground_state": {"method": "r²SCAN", "program": "our DFT code", "energy_above_hull_meV_per_atom": 2, "magnetic_order": "none"}, "notes_on_the_results": {"notes": ["VASP then ran HSE06 on five of the defect's structures and on the perfect cell, with the atoms held. Those are the states that were stable in r²SCAN or might become so, and the hybrid hasn't tested any other charge. The valence-band top is the perfect cell's highest level, moved by r²SCAN's step from its k-point to the true top, and the gap of 6.3 eV is HSE06's by our DFT code.", "As the Fermi level rises through the gap, the defect's charge goes from +2 to +1, then 0, then −1. (+2/+1) lies 2.20 eV above the valence-band top and 4.06 eV below the conduction-band bottom. (+1/0) lies 2.53 eV above the valence-band top and 3.73 eV below the conduction-band bottom. (0/−1) lies 5.61 eV above the valence-band top and 0.65 eV below the conduction-band bottom.", "Counting from the valence-band top, the study from r²SCAN's energies, in the same gap, has (+2/+1) at 2.05 eV; (+1/0) at 2.53 eV; (0/−1) at 5.48 eV.", "At a charge of +2, its nearest C (at first 1.28 Å away) moves about 0.2 Å outwards. At a charge of +1, with one unpaired electron and 94% of the atoms' spin on one C and two O, its nearest C (at first 1.28 Å away) moves about 0.1 Å inwards. At a charge of 0, its nearest C (at first 1.28 Å away) moves about 0.35 Å inwards. At a charge of −1, with one unpaired electron and 57% of the atoms' spin on one C, its nearest C (at first 1.28 Å away) moves about 0.3 Å inwards.", "At a charge of +2, HSE06 leaves a force of 0.7 eV/Å, net of any in the perfect cell, on an atom, so that state might gain up to some tenths of an eV by relaxing.", "In the study in r²SCAN, the last electron at a charge of −1 is bound hardly more deeply, if at all, than one that traps itself in the perfect crystal, which gains 1.62 eV with its self-interaction avoided. So it may belong or pass to the host, and that charge may not be stable. HSE06 often makes so wide a gap too narrow, by a few tenths of an eV or, in the widest, by over 2 eV, so levels may lie further from one edge or both than is given, and one just inside the true gap may be missed.", "Another form of this crystal is 1 meV per atom lower, so this one may be unstable to a distortion that this supercell can't hold."]}, "run_times": {"this_property": ["Our DFT code, r²SCAN single point, 2 runs (10 atoms): 4 s (81 k-points) and 7 s (320 k-points) on 4 vCPUs (Intel Xeon).", "Our DFT code, HSE06 single point (10 atoms, 50 k-points): 8 s on 16 vCPUs (AMD EPYC).", "Our DFT code, r²SCAN single point with band energies (10 atoms, 196 k-points, bands at 4 k-points): 7 s on 4 vCPUs (Intel Xeon).", "Our DFT code, r²SCAN DFPT Γ-point phonons, permittivity and Born charges with their ground state (10 atoms, 81 k-points, further k-points of its own for the field's response): 10 s on 16 vCPUs (AMD EPYC).", "pydefect, finite-size charge corrections, 16 runs: 2 to 3 s each on 4 vCPUs (AMD EPYC), summing to 35 s.", "Its runs, timed or not, include those on the perfect crystal, and the semilocal search for the defect's structures."]}}